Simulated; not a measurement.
{"formula": "U3Si", "space_group": "I4/mcm", "property": "relaxed structure and ground state", "method": {"name": "r²SCAN+D4", "program": "dft", "in_general": "The crystal is relaxed with density functional theory in a plane-wave PAW code, using r²SCAN+D4, with spin. That is r²SCAN, a meta-GGA functional, with the D4 correction for dispersion forces. DFT starts from a learned potential's guess (PET-MAD or PET-OMat) where that lies near the starting structure, and from the starting structure too where the guess goes far. A few collinear magnetic orders are tried wherever a moment survives, and the relaxation keeps the starting symmetry unless such an order lowers it. All this is at 0 K, for perfectly ordered crystals, without zero-point energy, spin–orbit coupling or a Hubbard U. D4 adds an attraction between pairs of atoms, whose strength goes by their elements, their numbers of neighbours and their estimated charges, and a term for triples. For many elements the pairs' strength can change abruptly with the number of neighbours, which put steps of up to 40 meV per atom in the energies of their measured crystals as we scaled the cells. Such steps turned up with Be, Na, Mg, K, Ca, Cr, Mn, Fe, Co, Ni, Rb, Sr, Tc, Ru, Pd, In, Sn, Cs, Ba, Eu, Re, Os, Tl and Pb, though seldom with some of them. Smaller ones, of up to about 7 meV per atom, also turned up with some of the other elements, most often Mo and W.", "caveats": ["The moments on uranium are the spins alone, without the orbital moment, which opposes the spin and is usually as large or larger. The real moments on uranium, and their order, may be quite different, and in many such metals they vanish.", "Spin–orbit coupling, which is left out, splits the 5f bands of uranium, and DFT can miss strong correlation in them, so the real states at the Fermi level may be quite different.", "In our tests, r²SCAN's volumes for metals with moments on uranium ran from 4% too small to 7% too large."]}, "notes": ["A partly filled 5f shell has several states in r²SCAN, and a calculation can end in one that is up to 0.1 eV per atom above the lowest, with another gap and another ranking of the magnetic orders. In our tests, r²SCAN's volumes for metals with moments on uranium ran from 4% too small to 7% too large.", "The moments on uranium are the spins alone, without the orbital moment, which opposes the spin and is usually as large or larger. The real moments on uranium, and their order, may be quite different, and in many such metals they vanish.", "Uranium has no stable isotope, so this crystal is radioactive."], "values": {"volume_Å3_per_atom": 18.85, "density_g_per_cm3": 16.35, "formation_energy_eV_per_atom": -0.26, "band_gap_eV": 0.0, "magnetic_order": "ferromagnetic", "net_spin_moment_μB_per_formula_unit": 1.54, "largest_atomic_spin_moment_μB": 0.52}, "structure": {"cell": {"a": 5.946, "c": 8.528}, "sites": [["U", "4b", 0, 0.5, 0.25], ["U", "8h", 0.2198, 0.7198, 0], ["Si", "4a", 0, 0, 0.25]], "relaxed_in": "r²SCAN+D4", "starting_structure": "a measured one from the Crystallography Open Database", "before_relaxation": {"space_group": "I4/mcm", "cell": {"a": 6.033, "c": 8.69}, "sites": [["U", "4b", 0, 0.5, 0.25], ["U", "8h", 0.226, 0.726, 0], ["Si", "4a", 0, 0, 0.25]]}}, "measured": ["Measured at an unlisted temperature: a = 6.033 Å and c = 8.690 Å (Kimmel and Nadiv, Acta Crystallographica B 31, 1351, 1975; COD 2106537). The relaxed volume is 4.7% smaller. In the measured cell, the relaxed fractional coordinates put every atom within 0.06 Å of its measured place."], "notes_on_the_results": {"notes": ["Relaxed U₃Si: space group I4/mcm, 8 atoms in the primitive cell, 18.85 Å³ per atom, 16.35 g/cm³", "Neighbours: U1 has 8 U (4 at 2.82 and 4 at 3.18 Å) and 4 Si at 2.97 Å [cuboctahedron]. U2 has 9 U (8 at 2.82 to 3.18 and 1 at 3.70 Å) and 4 Si at 3.00 Å. Si has 12 U (4 at 2.97 and 8 at 3.00 Å) [cuboctahedron].", "Formation energy: −0.260 eV per atom, from α-U (space group Cmcm) and Si (space group Fd-3m).", "Magnetism: ferromagnetic, with a net moment of 1.54 μB per formula unit (μ₀M = 0.238 T). The moments within atomic spheres, whose radii are about 0.4 of each atom's shortest bond and so grow with it, are U1 0.27, U2 0.52 μB. DFT often gives a metal weak moments that the real one lacks, so these may not be real.", "This is the lowest state found from 16 collinear starts. On the structure relaxed from parallel spins, rougher runs with fewer k-points give the states these energies in meV per U, by the share of pairs that are opposed: parallel, 0; none of U2–U2 at 2.99 Å, none at 3.70 Å and all at 4.29 Å (0.6 μB on only 2/3 of the U), +4.4; half of U2–U2 at 2.99 Å, all at 3.70 Å and all at 4.29 Å (0.5 μB on only 2/3 of the U), +4.5. With each relaxed and with the full k-points, the best other state lies 4.0 meV per U higher. The list leaves out further states, from +4.9 up.", "Band gap (r²SCAN+D4): none, so it is a metal. The density of states at the Fermi level, averaged over about 0.1 eV, is 1.56 per eV per atom. Its spin polarisation is 30%, in favour of the majority spin. Spin–orbit coupling, which is left out, splits the 5f bands of uranium, and DFT can miss strong correlation in them, so the real states at the Fermi level may be quite different."]}, "run_times": {"this_calculation": ["r²SCAN+D4 single point, 17 runs: from 20 s (8 atoms, 200 k-points, light settings) to 3.9 min (8 atoms, 200 k-points, spin-polarised, light settings) on 4 vCPUs, summing to 30 min.", "r²SCAN+D4 single point, 3 runs (spin-polarised): from 20 s (16 atoms, 100 k-points, light settings) to 66 s (8 atoms, 600 k-points) on 16 vCPUs (AMD EPYC), summing to 2.3 min.", "r²SCAN+D4 relaxation, 2 runs (8 atoms, spin-polarised): 55 s (7×7×7 k-mesh, 6 steps) and 3.1 min (600 k-points, 4 steps) on 16 vCPUs (AMD EPYC).", "r²SCAN+D4 single point with band energies (8 atoms, 600 k-points, bands at 145 k-points, spin-polarised): 33 s on 16 vCPUs (AMD EPYC).", "Together these used 3.8 vCPU-hours."]}}